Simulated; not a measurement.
{"formula": "Cs5GeP3", "space_group": "Pnma", "property": "spin–orbit splittings at the band edges", "method": {"name": "r²SCAN with spin–orbit coupling", "program": "dft", "known_error": "In our tests on 11 semiconductors with no atom heavier than tellurium, r²SCAN's split-off energies were typically 5% under the measured ones (in Carrier and Wei, arXiv:cond-mat/0403409), while its gaps are usually too narrow, and its spin splittings have had only one test against measurement (Sakano et al., arXiv:1205.3005)."}, "notes": ["The bands, and so the gap, were made self-consistent with spin–orbit coupling, with no atom moved.", "The crystal has an inversion, which with time reversal keeps every level twofold, so no band's spins are split.", "Coordinates of k are in the reciprocal axes of the conventional cell."], "caution": "The crystal's structure or ground state is in some doubt; see the notes after the results.", "structure": {"cell": {"a": 14.172, "b": 5.95, "c": 15.508}, "sites": [["Cs", "4c", 0.0468, 0.25, 0.1554], ["Cs", "4c", 0.0627, 0.25, 0.4517], ["Cs", "4c", 0.1202, 0.25, 0.6876], ["Cs", "4c", 0.2762, 0.25, 0.2954], ["Cs", "4c", 0.3546, 0.25, 0.5508], ["Ge", "4c", 0.261, 0.25, 0.9348], ["P", "4c", 0.103, 0.25, 0.9139], ["P", "4c", 0.3084, 0.25, 0.0739], ["P", "4c", 0.3663, 0.25, 0.8241]], "relaxed_in": "r²SCAN+rVV10", "starting_structure": "a measured one from the Crystallography Open Database"}, "values": {"r²SCAN_gap_without_the_coupling_eV": 1.09, "r²SCAN_gap_with_the_coupling_eV": 1.09, "valence_top_at": "near k = (0, 0, 0.33)", "conduction_bottom_at": "near k = (0, 0.46, 0)", "valence_spin_splitting_meV": 0, "valence_spin_splitting_coefficient_α_eV_Å": 0, "conduction_spin_splitting_meV": 0, "conduction_spin_splitting_coefficient_α_eV_Å": 0}, "ground_state": {"method": "r²SCAN+rVV10", "program": "dft", "energy_above_hull_meV_per_atom": 0, "magnetic_order": "none"}, "notes_on_the_results": {"notes": ["Without the coupling, neither edge is a threefold level that lies clear of the other bands, so no split-off energy is given.", "The remaining notes are on the crystal's structure and ground state.", "At its size, the gap in r²SCAN+rVV10 is typically 20 to 40% too narrow, by our tests, and can be under half the real one."]}, "run_times": {"this_property": ["r²SCAN single point (36 atoms, 8 k-points): 20 s on 4 vCPUs (AMD EPYC).", "r²SCAN single point (36 atoms, 32 k-points): 16 s on 16 vCPUs (AMD EPYC).", "r²SCAN single point with band energies, 3 runs (36 atoms, 8 k-points): from 19 s (bands at 16 k-points) to 29 s (bands at 24 k-points) on 16 vCPUs (AMD EPYC), summing to 70 s.", "r²SCAN+SOC single point with band energies (36 atoms, 8 k-points, with a search for the band edges over many further k-points): 82 s on 16 vCPUs (AMD EPYC).", "Together these used 46 vCPU-minutes."]}}